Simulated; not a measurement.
{"formula": "RuSb2", "space_group": "Pnnm", "property": "an insulator's quasiparticle gap, as photoemission measures it", "method": {"name": "G₀W₀, starting from the crystal as relaxed in r²SCAN", "program": "dft", "settings": {"start": "HSE06"}, "as_run": ["G₀W₀ from HSE06, by the DFT code, on the structure that r²SCAN relaxed in the DFT code, with the screening's full dependence on frequency and without spin–orbit coupling or phonons."], "by_quantity": ["band gap, least direct gap: G₀W₀ from HSE06"], "in_general": "One step of many-body perturbation theory corrects a starting functional's band edges for screened exchange and correlation. Excitons, phonons and spin–orbit coupling, which usually lower absorption edges, are left out. Started from r²SCAN it averaged 0.1 eV above 24 simple solids' measured gaps, and started from HSE06 0.3, scattering by 0.2. Those tests extrapolated the basis, where this calculation takes the DFT code's correction for it, and their errors needn't hold where compact d or f levels form a band edge. The DFT code calculates the quasiparticle levels. Our own scripts extrapolate them in k-points, apply the DFT code's correction for the incomplete basis, interpolate the corrections onto the crystal's denser bands, and for heavy atoms may estimate spin–orbit coupling from its effect in r²SCAN."}, "notes": ["G₀W₀ from HSE06, by the DFT code, on the structure that r²SCAN relaxed in the DFT code, with the screening's full dependence on frequency and without spin–orbit coupling or phonons."], "caution": "Some of these results are doubtful; see the notes after them.", "values": {"band_gap_by_G₀W₀_from_HSE06_in_eV": 0.5, "least_direct_gap_by_G₀W₀_from_HSE06_in_eV": 0.91, "excess_of_the_least_direct_gap_over_the_band_gap_by_G₀W₀_from_HSE06_in_eV": 0.42}, "structure": {"cell": {"a": 5.979, "b": 6.714, "c": 3.214}, "sites": [["Ru", "2a", 0, 0, 0], ["Sb", "4g", 0.1825, 0.3588, 0]], "relaxed_in": "r²SCAN", "starting_structure": "a measured one from the Crystallography Open Database"}, "notes_on_the_results": {"notes": ["Band gap by G₀W₀: 0.50 eV, indirect, from the zone-boundary point k = (0.5, 0.5, 0.5) to a point near k = (0, 0, 0.28). The least direct gap is 0.91 eV, at a point near k = (0, 0.3, 0.27). Here k is in the reciprocal axes of the conventional cell.", "In HSE06, G₀W₀'s two edge states lie 0.49 eV apart. With bare exact exchange in place of HSE06's exchange and correlation they would lie 4.7 eV apart, so screening takes back 4.2 eV. The quasiparticles' weights Z are 0.80 at the top and 0.76 at the bottom.", "Convergence: 128 k-points, with the screening and the empty bands cut off at 100 eV, give an unconverged 0.81 eV between the final edge states. Extrapolating the mesh, from 32 and 128 points, changes that by 0.00 eV. The DFT code's own correction for the incomplete basis, taken from two further runs on that finer mesh, one without it and one with it and with the program's own choice of bands and screening cutoff, changes those states' separation by −0.31 eV. An edge lies between the mesh's points, where the correction is interpolated. The numerical error is about ±0.25 eV, mostly from the basis. That error's share from the basis isn't measured for this crystal, but is taken as 40% of the correction, and at least 0.25 eV.", "The compact d levels of Ru converge very slowly with the basis in GW, so where they form a band edge, the gap rests on the DFT code's correction for that basis, and may be off by a few tenths of an eV. But its accuracy isn't established for Ru, where the error may be larger. Spin–orbit coupling widens r²SCAN's gap by 0.02 eV."], "on_the_method": {"caveats": ["The compact d levels of Ru converge very slowly with the basis in GW, so where they form a band edge, the gap rests on the DFT code's correction for that basis, and may be off by a few tenths of an eV. But its accuracy isn't established for Ru, where the error may be larger.", "An edge lies between the mesh's points, where the correction is interpolated. The numerical error is about ±0.25 eV, mostly from the basis. That error's share from the basis isn't measured for this crystal, but is taken as 40% of the correction, and at least 0.25 eV."], "uncertainty_of_the_calculation": {"band gap": "0.25 eV"}}}, "run_times": {"this_calculation": ["G₀W₀@HSE06 quasiparticle energies with their ground state (6 atoms, 32 k-points, 339 bands, 100 eV screening cutoff): 7.4 min on 4 vCPUs (Intel Xeon).", "G₀W₀@HSE06 quasiparticle energies with their ground state (6 atoms, 128 k-points, 339 bands, 100 eV screening cutoff): 9.1 min on 16 vCPUs (AMD EPYC).", "G₀W₀@HSE06 quasiparticle energies without the basis correction, with their ground state (6 atoms, 128 k-points, 339 bands, 100 eV screening cutoff): 57 s on 16 vCPUs (Intel Xeon).", "G₀W₀@HSE06 quasiparticle energies with the basis correction, with their ground state (6 atoms, 128 k-points, 231 bands, 100 eV screening cutoff): 45 s on 16 vCPUs (Intel Xeon).", "r²SCAN single point with band energies, 2 runs (6 atoms, 168 k-points): 4 s (bands at 4 k-points) and 5 s (bands at 25 k-points) on 4 vCPUs (AMD EPYC).", "r²SCAN+SOC single point with band energies (6 atoms, 108 k-points, with a search for the band edges over many further k-points): 79 s on 16 vCPUs (AMD EPYC).", "Together these used 3.7 vCPU-hours."]}}